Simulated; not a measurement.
{"formula": "BaCuSi2P3", "space_group": "P2_1/m", "property": "point defect", "of": {"defect": "O on P's site", "site": ["P", "4f", 0.3785, 0.5539, 0.2467]}, "method": {"name": "HSE06 supercell at one k-point, with the atoms held where r²SCAN left them after a search in PBEsol, and corrected for its size", "program": "VASP 6.6.1, with our DFT code for the band gap and the permittivities, and pydefect 0.10.1 for the correction", "known_error": "Twenty donors' levels were 0.13 eV from measured ones on average, but the eight deeper than 0.1 eV were 0.3 off and the worst 1.2."}, "notes": ["Charges from +1 to −1 were calculated, in a supercell of 56 atoms whose images lie 9.5 Å apart. There, at one mean-value k-point, away from Γ, VASP relaxed twelve defect structures with PBEsol, and then, with r²SCAN, the best at each charge that the defect held. A relaxation stops, often at its first step in the second functional, once it is predicted to gain under 4 meV more in the first or 8 meV in the second, and that gain is counted. One that runs out of steps may have up to 50 meV left. The size correction (after Kumagai and Oba) uses a static permittivity of 13.0 to 17.2 by axis. Of two sites it is on the one that is lowest at a charge of +1, by 0.25 eV in PBEsol. Its other charges were started only there, and on another site its levels may differ.", "Only the nearest neighbours are listed, so longer bonds may be left out."], "values": {"host_band_gap_eV": 1.14, "stable_charges": [1, -1], "transition_levels": [{"charges": "+1/-1", "above_valence_band_eV": 0.84, "below_conduction_band_eV": 0.29}]}, "structure": {"cell": {"a": 4.56, "b": 10.198, "c": 6.97, "beta": 109.24}, "sites": [["Ba", "2e", 0.2207, 0.25, 0.0088], ["Cu", "2e", 0.4138, 0.25, 0.5973], ["Si", "4f", 0.231, 0.559, 0.5274], ["P", "2e", 0.9147, 0.25, 0.3685], ["P", "4f", 0.3785, 0.5539, 0.2467]], "relaxed_in": "r²SCAN", "starting_structure": "a calculated one from the Open Quantum Materials Database"}, "ground_state": {"method": "r²SCAN", "program": "our DFT code", "energy_above_hull_meV_per_atom": 8, "magnetic_order": "none"}, "notes_on_the_results": {"notes": ["VASP then ran HSE06 on three of the defect's structures and on the perfect cell, with the atoms held. Those are the states that were stable in r²SCAN or might become so, and the hybrid hasn't tested any other charge. The valence-band top is the perfect cell's highest level, moved by r²SCAN's step from its k-point to the true top, and the gap of 1.1 eV is HSE06's by our DFT code.", "As the Fermi level rises through the gap, the defect's charge goes from +1 to −1. (+1/−1) lies 0.84 eV above the valence-band top and 0.29 eV below the conduction-band bottom. It takes more than one electron at once (negative U), and there the charge 0 lies 0.27 eV higher by a hydrogen-like estimate.", "Counting from the valence-band top, the study from r²SCAN's energies, in the same gap, has (+1/−1) at 0.74 eV.", "At a charge of +1, it has 2 Si at 1.74 Å and 1 Cu at 2.40 Å, where P had 2 Si at 2.27 Å and 1 Cu at 2.32 Å, and lies 0.7 Å off the site. At a charge of −1, it has 1 Si at 1.63 Å, where P had 2 Si at 2.27 Å and 1 Cu at 2.32 Å (of which 1 Cu is now 3.18 Å away and 1 Si is now 3.14 Å away), and lies 1.2 Å off the site.", "The remaining notes are on the crystal's structure and ground state.", "At its size, the gap in r²SCAN is typically 20 to 40% too narrow, by our tests, and can be under half the real one."]}, "run_times": {"this_property": ["Our DFT code, r²SCAN single point (14 atoms, 40 k-points): 11 s on 4 vCPUs (AMD EPYC).", "Our DFT code, HSE06 single point with band energies (14 atoms, 48 k-points, bands at 2 k-points): 2.7 min on 16 vCPUs (AMD EPYC).", "Our DFT code, r²SCAN single point with band energies (14 atoms, 81 k-points, bands at 4 k-points): 10 s on 4 vCPUs (AMD EPYC).", "Our DFT code, r²SCAN DFPT Γ-point phonons, permittivity and Born charges with their ground state (14 atoms, 90 k-points, further k-points of its own for the field's response): 2.5 min on 16 vCPUs (AMD EPYC).", "pydefect, finite-size charge corrections, 13 runs: 2 to 3 s each on 4 vCPUs, summing to 29 s.", "Its runs, timed or not, include those on the perfect crystal, and the semilocal search for the defect's structures."]}}